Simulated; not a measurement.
{"formula": "NiMn2Te4", "space_group": "Fd-3m", "property": "plasma frequency and Fermi velocity", "method": {"name": "r²SCAN", "program": "The DFT code and BoltzTraP2 26.3.1", "known_error": "In our tests on 28 metals, its plasma frequencies missed the measured ones by 13% in the median and were mostly too high, most of all in the magnets Fe and FeSn, at 1.7 and 2.6 times the measured."}, "notes": ["BoltzTraP2 interpolated the bands from 165 irreducible k-points. The sums over the Fermi surface are at 300 K, without spin–orbit coupling. The plasma frequency is Drude's, unscreened. All electrons are taken to have one mean free path λ, which isn't calculated. Correlations that make electrons heavier are left out.", "These are the figures of the magnetic order that is given, and can change much with that order.", "The remaining notes are on the crystal's structure and ground state.", "r²SCAN can give a metal moments that are too large, or that the real one lacks, and can choose the wrong order."], "values": {"plasma_frequency_eV": 3.01, "rms_fermi_velocity_1e5_m_per_s": 3.62, "resistivity_times_mean_free_path_1e-16_ohm_m2": 23.2, "spin_polarisation_of_current_percent": 56}, "structure": {"origin_choice": 2, "cell": {"a": 11.194}, "sites": [["Ni", "8a", 0.125, 0.125, 0.125], ["Mn", "16d", 0.5, 0.5, 0.5], ["Te", "32e", 0.253, 0.253, 0.253]], "relaxed_in": "r²SCAN", "starting_structure": "a calculated one from the Alexandria database"}, "ground_state": {"method": "r²SCAN", "program": "dft", "energy_above_hull_meV_per_atom": 68, "magnetic_order": "ferrimagnetic"}, "notes_on_the_results": {"notes": ["The mean plasma frequency is 2.66 eV for the majority spin and 1.42 eV for the minority spin, which add in squares. In these sums the two spins have 0.59 and 0.07 states per eV and atom, with root-mean-square velocities of 3.38 and 5.28 × 10⁵ m/s. With one relaxation time, the current's spin polarisation is 56%, in favour of the majority spin."]}, "run_times": {"this_property": ["r²SCAN single point with band energies, 7 runs (14 atoms, 7×7×7 k-mesh, spin-polarised): from 17 s (bands at 16 k-points) to 70 s (bands at 320 k-points) on 16 vCPUs (AMD EPYC), summing to 5.5 min.", "BoltzTraP2, band interpolation and Boltzmann transport, 4 runs (14 atoms): from 6 s (11 bands, 16 irreducible k-points) to 8 s (12 bands, 165 irreducible k-points) on 4 vCPUs (AMD EPYC), summing to 26 s.", "Together these used 89 vCPU-minutes."]}}